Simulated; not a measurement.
{"series": "The step along [001] on NiAl(110)", "what_changes": "the terraces' width", "about": "These values are gathered from the members' own records, and the series may have further members that aren't given here. A pair of members is compared in the methods that have both. The methods disagree on it if two put it in opposite orders, each by more than any stated margin, and it's otherwise too close to tell if one is within that margin. Signs are counted likewise. A percentage is null where the mean size is within the margin. Agreement between methods doesn't show that they're right.", "quantities": [{"quantity": "the step's energy, in meV/Å, with its lowest ending and the chemical potentials midway", "methods_and_checks": ["Single points in VASP on PBEsol's structures, each stretched to the method's own bulk lattice, at 0 K and with no reconstruction. The slabs are about 18 Å thick, with 0.3 eV of smearing. The method missed our check against 13 measured step energies: r²SCAN+rVV10 was within 20% on Cu, Ag, Pt and Pb, but far off on TiN(111) and Nb(110). Its dipoles were 28% and 76% under two measured ones."], "members": [{"member": "6.1 Å, on (210)", "r²SCAN+rVV10": 115.6, "PBEsol": 114.8, "RPBE": 116.5, "LDA": 109.7}, {"member": "10.1 Å, on (320)", "r²SCAN+rVV10": 105.6, "PBEsol": 104.1, "RPBE": 108.5, "LDA": 97.1}, {"member": "14.2 Å, on (430)", "r²SCAN+rVV10": 103.6, "PBEsol": 101.1, "RPBE": 105.5, "LDA": 93.8}], "agreement": {"margin": 3.0, "all methods": {"on_each_member's_sign": {"agree": 3, "disagree": 0}, "on_each_pair's_order": {"agree": 2, "disagree": 0, "too_close_to_tell": 1}}, "PBEsol against r²SCAN+rVV10": {"on_each_member's_sign": {"agree": 3, "disagree": 0}, "on_each_pair's_order": {"agree": 2, "disagree": 0, "too_close_to_tell": 1}, "mean_difference": -1.6, "mean_absolute_difference_as_percent_of_the_mean_size": 1.5, "mean_absolute_difference_in_changes_between_members_as_percent_of_their_mean_size": 14.2}, "RPBE against r²SCAN+rVV10": {"on_each_member's_sign": {"agree": 3, "disagree": 0}, "on_each_pair's_order": {"agree": 2, "disagree": 0, "too_close_to_tell": 1}, "mean_difference": 1.9, "mean_absolute_difference_as_percent_of_the_mean_size": 1.8, "mean_absolute_difference_in_changes_between_members_as_percent_of_their_mean_size": 16.7}, "LDA against r²SCAN+rVV10": {"on_each_member's_sign": {"agree": 3, "disagree": 0}, "on_each_pair's_order": {"agree": 2, "disagree": 0, "too_close_to_tell": 1}, "mean_difference": -8.07, "mean_absolute_difference_as_percent_of_the_mean_size": 7.5, "mean_absolute_difference_in_changes_between_members_as_percent_of_their_mean_size": 32.5}}}, {"quantity": "the step's dipole, in debye for each period, with its lowest ending and the chemical potentials midway", "methods_and_checks": ["Single points in VASP on PBEsol's structures, each stretched to the method's own bulk lattice, at 0 K and with no reconstruction. The slabs are about 18 Å thick, with 0.3 eV of smearing. The method missed our check against 13 measured step energies: r²SCAN+rVV10 was within 20% on Cu, Ag, Pt and Pb, but far off on TiN(111) and Nb(110). Its dipoles were 28% and 76% under two measured ones."], "members": [{"member": "6.1 Å, on (210)", "r²SCAN+rVV10": 0.23, "PBEsol": 0.222, "RPBE": 0.2, "LDA": 0.228}, {"member": "10.1 Å, on (320)", "r²SCAN+rVV10": 0.27, "PBEsol": 0.259, "RPBE": 0.234, "LDA": 0.266}, {"member": "14.2 Å, on (430)", "r²SCAN+rVV10": 0.279, "PBEsol": 0.266, "RPBE": 0.241, "LDA": 0.273}], "agreement": {"margin": 0.02, "all methods": {"on_each_member's_sign": {"agree": 3, "disagree": 0}, "on_each_pair's_order": {"agree": 2, "disagree": 0, "too_close_to_tell": 1}}, "PBEsol against r²SCAN+rVV10": {"on_each_member's_sign": {"agree": 3, "disagree": 0}, "on_each_pair's_order": {"agree": 2, "disagree": 0, "too_close_to_tell": 1}, "mean_difference": -0.0107, "mean_absolute_difference_as_percent_of_the_mean_size": 4.1, "mean_absolute_difference_in_changes_between_members_as_percent_of_their_mean_size": 10.2}, "RPBE against r²SCAN+rVV10": {"on_each_member's_sign": {"agree": 3, "disagree": 0}, "on_each_pair's_order": {"agree": 2, "disagree": 0, "too_close_to_tell": 1}, "mean_difference": -0.0347, "mean_absolute_difference_as_percent_of_the_mean_size": 13.4, "mean_absolute_difference_in_changes_between_members_as_percent_of_their_mean_size": 16.3}, "LDA against r²SCAN+rVV10": {"on_each_member's_sign": {"agree": 3, "disagree": 0}, "on_each_pair's_order": {"agree": 2, "disagree": 0, "too_close_to_tell": 1}, "mean_difference": -0.004, "mean_absolute_difference_as_percent_of_the_mean_size": 1.5, "mean_absolute_difference_in_changes_between_members_as_percent_of_their_mean_size": 8.2}}}]}